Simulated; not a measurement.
{"formula": "Ti4AgAu", "space_group": "P4/mmm", "property": "electric field gradients and quadrupole couplings", "method": {"name": "r²SCAN", "program": "dft", "known_error": "These runs use's own PAW data, which differ from the ground state's."}, "notes": ["The gradients are for atoms at rest. Vzz is the tensor's principal value of largest size. A coupling is the size of eQVzz/h, for the isotope's tabulated quadrupole moment Q (Stone, IAEA, INDC(NDS)-0833, 2021). A site's number counts its element's sites in the structure's order.", "Spin–orbit coupling is left out, which can move the gradients at and beside Au. In our tests it moved some heavy elements' by next to nothing, and Bi's in Bi₂Se₃ by over half."], "caution": "Some of these results are doubtful; see the notes after them.", "values": {"sites": {"Ti1": {"Vzz_1e21_V_per_m2": 0.48, "asymmetry": 0.0, "isotope": "49Ti", "quadrupole_coupling_size_MHz": 2.87, "highest_NQR_line_MHz": 0.616}, "Ti2": {"Vzz_1e21_V_per_m2": 0.85, "asymmetry": 0.0, "isotope": "49Ti", "quadrupole_coupling_size_MHz": 5.07, "highest_NQR_line_MHz": 1.09}, "Ag": {"Vzz_1e21_V_per_m2": -5.13, "asymmetry": 0.0}, "Au": {"Vzz_1e21_V_per_m2": -16.8, "asymmetry": 0.0, "Vzz_axis": "along c", "isotope": "197Au", "quadrupole_coupling_size_MHz": 223, "highest_NQR_line_MHz": 111}}}, "structure": {"cell": {"a": 2.979, "c": 11.514}, "sites": [["Ti", "2g", 0, 0, 0.3332], ["Ti", "2h", 0.5, 0.5, 0.1726], ["Ag", "1a", 0, 0, 0], ["Au", "1d", 0.5, 0.5, 0.5]], "relaxed_in": "r²SCAN", "starting_structure": "a calculated one from the Open Quantum Materials Database"}, "ground_state": {"method": "r²SCAN", "program": "dft", "energy_above_hull_meV_per_atom": 72, "magnetic_order": "none"}, "notes_on_the_results": {"notes": ["By Löwdin's projections in the DFT code, Au's d orbitals hold 9.60 electrons, and dxy + dx²−y² − (dxz + dyz)/2 − dz² is 0.00, with z along the axis of Vzz. These counts move charge from anions to cations, so they compare only between sites with like neighbours, and to about 0.03 electron. A positive imbalance makes Vzz more positive, but uneven p orbitals, which aren't counted, often outweigh it.", "The gradient at Au is less sure than the known error says. Those of linear gold(I) were 11 to 38% too small, and those of square-planar gold(III) up to 1.9 mm/s off, most of all where the measured one is near zero.", "At Ti1, Ti2 and Ag, a coarser mesh of k-points may change the gradient by up to a quarter, or by 0.04 × 10²¹ V/m² where it is small."]}, "run_times": {"this_property": ["r²SCAN single point with electric field gradients (6 atoms, 3,610 k-points): 44 s on 4 vCPUs (Intel Xeon).", "r²SCAN single point with electric field gradients on a coarser k-mesh as a check (6 atoms, 1,800 k-points): 35 s on 4 vCPUs (Intel Xeon).", "r²SCAN single point (6 atoms, 864 k-points): 20 s on 4 vCPUs (AMD EPYC).", "Together these used 6.6 vCPU-minutes."]}}